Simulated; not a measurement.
{"formula": "BaCrO4", "space_group": "Pnma", "property": "the elastic constants, and the bulk, shear and Young's moduli", "method": {"name": "small strains, starting from the crystal as relaxed in PBE", "program": "our DFT code", "run_in": "PBE", "as_run": ["Our DFT code strained the relaxed crystal, in PBE."], "in_general": "The cell is strained slightly along each independent direction, its atoms are relaxed, and the elastic constants are read from the stresses, in the ground state's own method and magnetic order. The moduli are Hill's means for a dense polycrystal at 0 K. They say how a perfect crystal gives at first, and nothing of when it yields or breaks. Our DFT code, VASP or ABINIT gives the forces and stresses, and our own scripts fit the constants to them. Outside our DFT code they also relax the atoms, and they correct VASP's stress for its cutoff."}, "notes": ["Our DFT code strained the relaxed crystal, in PBE."], "caution": "Some of these results are doubtful; see the notes after them.", "structure": {"cell": {"a": 9.13, "b": 5.679, "c": 7.419}, "sites": [["Ba", "4c", 0.1829, 0.25, 0.1552], ["Cr", "4c", 0.0572, 0.25, 0.6909], ["O", "4c", 0.1816, 0.25, 0.5305], ["O", "4c", 0.39, 0.25, 0.8902], ["O", "8d", 0.08, 0.0122, 0.8186]], "relaxed_in": "PBE", "starting_structure": "a calculated one from the Materials Project"}, "values": {"bulk_modulus_in_GPa": null, "shear_modulus_in_GPa": null, "Young's_modulus_in_GPa": null}, "notes_on_the_results": {"notes": ["Stiffness: a strain of about 1% moves atoms by up to 0.19 Å, too far for the stresses to be taken as linear in it, so there are no reliable elastic constants. The crystal is very soft along that motion, or unstable. Atoms of the site O2 move furthest, one of them roughly along b, under the strain ε₁ = +1%, ε₄ = +1.5% (x along a and y in the plane of a and b).", "A linear fit to the stresses all the same gives, in GPa, C₁₁ = 77.1, C₁₂ = 37.1, C₁₃ = 40.0, C₂₂ = 57.2, C₂₃ = 22.5, C₃₃ = 88.7, C₄₄ = −3.9, C₅₅ = 24.1, C₆₆ = 9.2 (atoms relaxed under strains of about 1%, x along a and y in the plane of a and b). By those the crystal would be mechanically unstable. These numbers may be far off, and don't count as results."]}, "run_times": {"this_calculation": ["Our DFT code, PBE relaxation in a fixed cell for the elastic constants, 6 runs (24 atoms, 48 k-points): from 18 s (6 steps) to 63 s (15 steps) on 16 vCPUs (AMD EPYC), summing to 3.3 min."]}}